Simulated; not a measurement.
{"formula": "PbZr(PO4)2", "space_group": "C2/m", "property": "electric field gradients and quadrupole couplings", "method": {"name": "r²SCAN", "program": "dft", "known_error": "In our tests on 74 crystals, 83 quadrupole couplings of various elements lay typically 10% from the measured ones, and within 25% four times in five, though small ones can be far off."}, "notes": ["The gradients are for atoms at rest. Vzz is the tensor's principal value of largest size. A coupling is the size of eQVzz/h, for the isotope's tabulated quadrupole moment Q (Stone, IAEA, INDC(NDS)-0833, 2021). A site's number counts its element's sites in the structure's order.", "Spin–orbit coupling is left out, which can move the gradients at and beside Pb. In our tests it moved some heavy elements' by next to nothing, and Bi's in Bi₂Se₃ by over half.", "We haven't compared a gradient at Pb with measurement, so the known error doesn't cover it.", "The remaining notes are on the crystal's structure and ground state.", "The gap in r²SCAN is typically 20 to 30% too narrow, by our tests.", "With spin–orbit coupling a gap in r²SCAN is usually too narrow, so it needn't be nearer the real one than the gap without."], "structure": {"cell": {"a": 8.405, "b": 5.359, "c": 7.577, "beta": 91.63}, "sites": [["Pb", "2a", 0, 0, 0], ["Zr", "2c", 0, 0, 0.5], ["P", "4i", 0.3603, 0, 0.7295], ["O", "4i", 0.2324, 0, 0.5807], ["O", "4i", 0.2968, 0, 0.9133], ["O", "8j", 0.0348, 0.2646, 0.299]], "relaxed_in": "r²SCAN", "starting_structure": "a calculated one, made by putting other elements into a structure from the Materials Project or the Crystallography Open Database and relaxing it with the learned potential PET-OMat"}, "values": {"sites": {"Pb": {"Vzz_1e21_V_per_m2": -15.8, "asymmetry": 0.67}, "Zr": {"Vzz_1e21_V_per_m2": -8.38, "asymmetry": 0.26, "isotope": "91Zr", "quadrupole_coupling_size_MHz": 35.7, "highest_NQR_line_MHz": 10.6}, "P": {"Vzz_1e21_V_per_m2": -3.15, "asymmetry": 0.0}, "O1": {"Vzz_1e21_V_per_m2": 8.88, "asymmetry": 0.1, "Vzz_axis": "towards a neighbouring P", "isotope": "17O", "quadrupole_coupling_size_MHz": 5.5, "highest_NQR_line_MHz": 1.65}, "O2": {"Vzz_1e21_V_per_m2": 7.69, "asymmetry": 0.32, "Vzz_axis": "towards a neighbouring P", "isotope": "17O", "quadrupole_coupling_size_MHz": 4.76, "highest_NQR_line_MHz": 1.4}, "O3": {"Vzz_1e21_V_per_m2": 8.52, "asymmetry": 0.32, "Vzz_axis": "towards a neighbouring P", "isotope": "17O", "quadrupole_coupling_size_MHz": 5.27, "highest_NQR_line_MHz": 1.55}}}, "ground_state": {"method": "r²SCAN", "program": "dft", "energy_above_hull_meV_per_atom": 19, "magnetic_order": "none"}, "notes_on_the_results": {"notes": ["By Löwdin's projections, O1's p orbital along the axis of Vzz holds 1.55 electrons, and the two across it 1.77 each on average; O2's p orbital along the axis of Vzz holds 1.56 electrons, and the two across it 1.76 each on average; O3's p orbital along the axis of Vzz holds 1.55 electrons, and the two across it 1.77 each on average. These counts move charge from anions to cations, so they compare only between sites with like neighbours, and to about 0.03 electron. In our tests such counts followed large changes of a gradient, but not always those of about 10%.", "The remaining notes are on the crystal's structure and ground state.", "Another structure of this formula, one built by analogy with a form of PbSnP₂O₈, in space group P2_1/c, lies 19 meV per atom below the crystal."]}, "run_times": {"this_property": ["r²SCAN single point with electric field gradients (12 atoms, 240 k-points): 12 s on 4 vCPUs (Intel Xeon).", "r²SCAN single point (12 atoms, 240 k-points): 17 s on 4 vCPUs (Intel Xeon).", "Together these used 1.9 vCPU-minutes."]}}